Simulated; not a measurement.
{"property": "adsorption energy beyond DFT", "adsorbate": "CO", "adsorbate_name": "carbon monoxide", "adsorbate_formula": "CO", "surface": "bare W(110)", "series": ["Adsorption of light diatomic gases on bare W(110), changing the molecule", "Adsorption of CO on the close-packed faces of bare metals, changing the metal", "Adsorption of CO on the metals, nitrides and oxides that meet in selective deposition, changing the surface"], "definition": "The energy of the slab with one adsorbate, less those of the relaxed clean slab and the free adsorbate, so that a negative one means binding. It has no zero-point, thermal or spin–orbit term.", "slab": "The slab was cut from the bulk crystal, with 4 atomic layers. The lowest 2 are held at the bulk's places. Its cell has 64 W, and one adsorbate on one side, which is 0.88 per nm².", "structures": "A value beyond DFT is from single points on r²SCAN+rVV10's lattice and structures, and not at its own minimum. The structure with the adsorbate is the lowest found in which it stays whole, from poses that learned potentials proposed. Its C is bonded to 4 W of the surface; its O is bonded to 1 W of the surface.", "methods": {"RPA": "Exact exchange and the RPA's correlation on PBEsol's orbitals, with PAW, cutoffs of 570 eV for the orbitals and 200 eV for the response, and the DFT code's own corrections for that cutoff and for the mesh. It takes the whole slab, without spin, in a cell 22 Å high, with a shifted 2×2 mesh, and the free adsorbate in a box. The slab has Fermi–Dirac smearing of 0.1 eV.", "the functionals": "Plane-wave PAW DFT, with a dipole correction and Gaussian smearing of 0.2 eV, extrapolated to none. r²SCAN+rVV10 relaxed the slabs at a cutoff of 570 eV with a Γ-centred 3×3 mesh. rev-vdW-DF2, vdW-DF2 and RPBE each relaxed the lowest structure and its references again, with no search of its own (so a looser form may be lower in it) and with the slab scaled to its own lattice, at 510 eV (570 for vdW-DF2). The free adsorbate is in a box, at Γ with 0.01 eV of smearing. The DFT code's cutoffs are the middle of a smooth edge, and its single points have its search for lower electronic states. The slab's runs have no spin."}, "known_errors": {"beyond DFT": "This sort of face and adsorbate is unchecked against measurements. Against 14 measured energies of H, O, I, CH₃, CO and NO on late transition metals, RPA erred by 0.12 eV (6%) on average, which met our marks; r²SCAN+rVV10 erred by 0.54 eV (27%) in the same cases. In tests of convergence alone, a finer mesh or a higher response cutoff moved the RPA by 0.01 eV (1%) on average.", "the functionals": "Against 21 measured energies of atoms, CH₃, CO and NO on late transition metals, most at a higher coverage than ours, r²SCAN+rVV10 failed our check. It missed them by 0.55 eV on average (23% of their mean), always binding too strongly, and changes between like cases by 0.14 eV (38%). The other methods' errors in the energies were 20% in rev-vdW-DF2, 8% in vdW-DF2 and 8% in RPBE. For CO and NO alone r²SCAN+rVV10's error was 51%, and it put CO on another site on 4 of 5 metals where it is measured on top. Against the RPA on its own structures, on Cu, Ru, Mo and TiN, r²SCAN+rVV10 bound molecules more strongly by 0.42 eV on average (44%, in 38 cases), and atoms and radicals by 0.45 eV (12%, in 17). rev-vdW-DF2 did so by 21% and 13%. In 70 random cases, two searches that were at least as thorough as this one differed by over 0.05 eV in five (by up to 1.2 eV, or about 50%), and in a sixth only one of them found a minimum with the molecule whole. So a lower structure is missed in a few per cent or more. In 25 cases, 1.3 to 2 times the area moved the energy by 0.02 eV on average (1%), and 0.19 at most. On ten metallic faces two more held layers moved CO's and O's energies by 0.06 eV on average (2%), and by 0.13 at most."}, "doubts": ["Some of these results are doubtful; see the notes after them."], "adsorption_energy_eV": {"RPA": -1.48, "r²SCAN+rVV10": -2.31, "rev-vdW-DF2": -2.05, "vdW-DF2": -1.28, "RPBE": -1.57}, "agreement": "All the methods agree on the sign.", "structure": {"about": "In Å, from the slab's nearest atom, with z along the outward normal.", "cell_ang": [[10.951, 0.0, 0.0], [-3.65, 10.325, 0.0], [0.0, 0.0, 24.0]], "adsorbate": ["C -0.82 -1.16 1.38", "O -1.42 -2.01 2.10"], "nearest_atoms_of_the_slab": ["W 0.00 0.00 0.00", "W -1.83 -2.59 0.02", "W -2.75 0.06 -0.06", "W 0.97 -2.57 -0.06", "W -0.90 -1.27 -2.24", "W -0.90 -5.15 -0.08", "W -4.55 -2.56 -0.08", "W -0.91 2.61 -0.07", "W 2.76 0.01 -0.07", "W -3.64 -5.15 -0.08"]}, "notes_on_the_results": {"doubts": ["The RPA's value includes a correction of +0.18 eV for its mesh, which may be too coarse."]}, "run_times": ["the RPA on PBEsol's orbitals, in the DFT code, 2 runs (64 to 66 atoms): 197 to 207 s each on one H200.", "the RPA on PBEsol's orbitals, for the free adsorbate, in the DFT code (2 atoms): 14 s on one H200."]}